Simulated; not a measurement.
{"formula": "AlF3", "space_group": "Pm-3m", "property": "refractive index and optical absorption", "method": {"name": "r²SCAN by independent particles, moved to HSE06's gap, without excitons, local fields, phonons or spin–orbit coupling", "program": "dft", "known_error": "In our tests on 54 crystals with direct gaps over 1.2 eV, it missed the refractive index measured below the gap by 3% on average, while Abbe numbers were about a quarter too high, and absorption near the edge was often only half the measured."}, "notes": ["The onsets rest on HSE06's gap, which is too narrow in such halides, and leave out excitons, which lower a real edge and so take back part of that error. In our tests on five, that gap lay from 1.5 eV under the measured edge of absorption to 0.3 above it.", "The remaining notes are on the crystal's structure and ground state.", "A real form can lie above another if it is made at high pressure or temperature. DFT can also misrank two forms, as r²SCAN puts rutile above anatase, and hcp Co above bcc.", "The gap of a halide in r²SCAN is typically 25 to 35% too narrow, by our tests."], "values": {"refractive_index_at_long_wavelengths": 1.34, "electronic_permittivity": 1.81, "refractive_index_at_589_nm": 1.35, "abbe_number": 150, "onset_of_direct_absorption_at_1_per_μm_eV": 10.95, "onset_above_band_gap_eV": 0.83, "onset_of_direct_absorption_at_10_per_μm_eV": 11.26, "direct_absorption_at_589_nm_per_μm": 0, "efficiency_of_an_ideal_solar_cell_0.5_μm_thick_by_direct_absorption_percent": 0.0}, "measured": ["Measured on AlF3 (R-3c): refractive index 1.35 (at 500 nm).", "Measured on AlF3 (R-3c): refractive index 1.38 (at 589 nm).", "Measured on AlF3 (R-3c): refractive index 1.385."], "structure": {"cell": {"a": 3.596}, "sites": [["Al", "1a", 0, 0, 0], ["F", "3d", 0.5, 0, 0]], "relaxed_in": "r²SCAN", "starting_structure": "a calculated one from the Materials Project"}, "ground_state": {"method": "r²SCAN", "program": "dft", "energy_above_hull_meV_per_atom": 10, "magnetic_order": "none"}, "notes_on_the_results": {"notes": ["Every transition is moved up by 1.43 eV, which makes the least direct gap 10.95 eV, as in HSE06. The band gap in HSE06 is 10.12 eV, and without phonons nothing is absorbed between the two.", "The transition across r²SCAN's least direct gap, at Γ, is allowed: its Kane energy 2|p|²/m is 9.86 eV, as a mean over polarisations. That is summed over the 3 transitions within about 0.03 eV of the lowest.", "Up to 18 eV, the mean ε₂, smoothed, has peaks of 0.76 at 14.6 eV, 1.2 at 16.1 eV and 0.99 at 17.5 eV.", "The remaining notes are on the crystal's structure and ground state.", "The crystal lies 10 meV per atom above another structure of this formula, a measured one (COD 1000467) in space group R-3c."]}, "run_times": {"this_property": ["HSE06 single point with band energies (4 atoms, 108 k-points, bands at 1 k-point): 4 s on 16 vCPUs (AMD EPYC).", "r²SCAN single point with independent-particle optics, 2 runs (4 atoms, 500 k-points): 2 s (1 k-point for the optics, 11 empty bands) and 5 s (16 empty bands) on 4 vCPUs.", "Together these used 92 vCPU-seconds."]}}